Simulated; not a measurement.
{"series": "Responses to fields and strains: Zn0.67Mg0.33O with 4 X on cation sites, in a cell of 48 formula units, stress-free", "what_changes": "the element X", "about": "These values are gathered from the members' own records, and the series may have further members that aren't given here. A pair of members is compared in the methods that have both. The methods disagree on it if two put it in opposite orders, each by more than any stated margin, and it's otherwise too close to tell if one is within that margin. Signs are counted likewise. A percentage is null where the mean size is within the margin. Agreement between methods doesn't show that they're right.", "quantities": [{"quantity": "the wurtzite phase's static permittivity along c", "methods_and_checks": ["DFT, for one domain at 0 K, from structures that the learned potential PET-MAD proposed. Each functional has its own relaxations. Against measurements, the static permittivity of stress-free cells in r²SCAN+rVV10 had errors of +12 to +18% (2 values) in ZnO and its alloys."], "members": [{"member": "Be", "r²SCAN+rVV10": 8.34, "r²SCAN": 8.44, "PBEsol": 9.04, "LDA": 8.52, "HSE06": 8.26}, {"member": "Ca", "r²SCAN+rVV10": 8.5, "r²SCAN": 8.57, "PBEsol": 9.2, "LDA": 8.73, "HSE06": 8.3}, {"member": "Sr", "r²SCAN+rVV10": 8.82, "r²SCAN": 8.93, "PBEsol": 9.58, "LDA": 9.07, "HSE06": 8.64}], "agreement": {"margin": 0.05, "all methods": {"on_each_member's_sign": {"agree": 3, "disagree": 0}, "on_each_pair's_order": {"agree": 2, "disagree": 0, "too_close_to_tell": 1}}, "r²SCAN against r²SCAN+rVV10": {"on_each_member's_sign": {"agree": 3, "disagree": 0}, "on_each_pair's_order": {"agree": 3, "disagree": 0}, "mean_difference": 0.0933, "mean_absolute_difference_as_percent_of_the_mean_size": 1.1, "mean_absolute_difference_in_changes_between_members_as_percent_of_their_mean_size": 8.3}, "PBEsol against r²SCAN+rVV10": {"on_each_member's_sign": {"agree": 3, "disagree": 0}, "on_each_pair's_order": {"agree": 3, "disagree": 0}, "mean_difference": 0.72, "mean_absolute_difference_as_percent_of_the_mean_size": 8.4, "mean_absolute_difference_in_changes_between_members_as_percent_of_their_mean_size": 12.5}, "LDA against r²SCAN+rVV10": {"on_each_member's_sign": {"agree": 3, "disagree": 0}, "on_each_pair's_order": {"agree": 3, "disagree": 0}, "mean_difference": 0.22, "mean_absolute_difference_as_percent_of_the_mean_size": 2.6, "mean_absolute_difference_in_changes_between_members_as_percent_of_their_mean_size": 14.6}, "HSE06 against r²SCAN+rVV10": {"on_each_member's_sign": {"agree": 3, "disagree": 0}, "on_each_pair's_order": {"agree": 2, "disagree": 0, "too_close_to_tell": 1}, "mean_difference": -0.153, "mean_absolute_difference_as_percent_of_the_mean_size": 1.8, "mean_absolute_difference_in_changes_between_members_as_percent_of_their_mean_size": 25.0}}}, {"quantity": "the wurtzite phase's e33, in C/m²", "methods_and_checks": ["DFT, for one domain at 0 K, from structures that the learned potential PET-MAD proposed. Each functional has its own relaxations. Against measurements, the constants e of stress-free cells in r²SCAN+rVV10 had errors of +9 to +43% (3 values) in ZnO and its alloys."], "members": [{"member": "Be", "r²SCAN+rVV10": 1.48, "r²SCAN": 1.41, "PBEsol": 1.41, "LDA": 1.47, "HSE06": 1.34}, {"member": "Ca", "r²SCAN+rVV10": 1.63, "r²SCAN": 1.56, "PBEsol": 1.55, "LDA": 1.65, "HSE06": 1.47}, {"member": "Sr", "r²SCAN+rVV10": 1.56, "r²SCAN": 1.5, "PBEsol": 1.51, "LDA": 1.58, "HSE06": 1.42}], "agreement": {"margin": 0.015, "all methods": {"on_each_member's_sign": {"agree": 3, "disagree": 0}, "on_each_pair's_order": {"agree": 3, "disagree": 0}}, "r²SCAN against r²SCAN+rVV10": {"on_each_member's_sign": {"agree": 3, "disagree": 0}, "on_each_pair's_order": {"agree": 3, "disagree": 0}, "mean_difference": -0.0667, "mean_absolute_difference_as_percent_of_the_mean_size": 4.3, "mean_absolute_difference_in_changes_between_members_as_percent_of_their_mean_size": 6.7}, "PBEsol against r²SCAN+rVV10": {"on_each_member's_sign": {"agree": 3, "disagree": 0}, "on_each_pair's_order": {"agree": 3, "disagree": 0}, "mean_difference": -0.0667, "mean_absolute_difference_as_percent_of_the_mean_size": 4.3, "mean_absolute_difference_in_changes_between_members_as_percent_of_their_mean_size": 20.0}, "LDA against r²SCAN+rVV10": {"on_each_member's_sign": {"agree": 3, "disagree": 0}, "on_each_pair's_order": {"agree": 3, "disagree": 0}, "mean_difference": 0.01, "mean_absolute_difference_as_percent_of_the_mean_size": 1.1, "mean_absolute_difference_in_changes_between_members_as_percent_of_their_mean_size": 20.0}, "HSE06 against r²SCAN+rVV10": {"on_each_member's_sign": {"agree": 3, "disagree": 0}, "on_each_pair's_order": {"agree": 3, "disagree": 0}, "mean_difference": -0.147, "mean_absolute_difference_as_percent_of_the_mean_size": 9.4, "mean_absolute_difference_in_changes_between_members_as_percent_of_their_mean_size": 13.3}}}, {"quantity": "the wurtzite phase's d33 with its plane clamped, in pm/V", "methods_and_checks": ["DFT, for one domain at 0 K, from structures that the learned potential PET-MAD proposed. Each functional has its own relaxations. Against measurements, the constants d of stress-free cells in r²SCAN+rVV10 had errors of +71 to +122% (2 values) in ZnO and its alloys."], "members": [{"member": "Be", "r²SCAN+rVV10": 7.29, "r²SCAN": 6.98, "PBEsol": 7.2, "LDA": 6.97, "HSE06": 6.61}, {"member": "Ca", "r²SCAN+rVV10": 10.0, "r²SCAN": 9.45, "PBEsol": 9.77, "LDA": 9.68, "HSE06": 8.75}, {"member": "Sr", "r²SCAN+rVV10": 9.4, "r²SCAN": 9.02, "PBEsol": 9.49, "LDA": 9.23, "HSE06": 8.41}], "agreement": {"margin": 0.05, "all methods": {"on_each_member's_sign": {"agree": 3, "disagree": 0}, "on_each_pair's_order": {"agree": 3, "disagree": 0}}, "r²SCAN against r²SCAN+rVV10": {"on_each_member's_sign": {"agree": 3, "disagree": 0}, "on_each_pair's_order": {"agree": 3, "disagree": 0}, "mean_difference": -0.413, "mean_absolute_difference_as_percent_of_the_mean_size": 4.6, "mean_absolute_difference_in_changes_between_members_as_percent_of_their_mean_size": 8.9}, "PBEsol against r²SCAN+rVV10": {"on_each_member's_sign": {"agree": 3, "disagree": 0}, "on_each_pair's_order": {"agree": 3, "disagree": 0}, "mean_difference": -0.0767, "mean_absolute_difference_as_percent_of_the_mean_size": 1.5, "mean_absolute_difference_in_changes_between_members_as_percent_of_their_mean_size": 11.8}, "LDA against r²SCAN+rVV10": {"on_each_member's_sign": {"agree": 3, "disagree": 0}, "on_each_pair's_order": {"agree": 3, "disagree": 0}, "mean_difference": -0.27, "mean_absolute_difference_as_percent_of_the_mean_size": 3.0, "mean_absolute_difference_in_changes_between_members_as_percent_of_their_mean_size": 5.5}, "HSE06 against r²SCAN+rVV10": {"on_each_member's_sign": {"agree": 3, "disagree": 0}, "on_each_pair's_order": {"agree": 3, "disagree": 0}, "mean_difference": -0.973, "mean_absolute_difference_as_percent_of_the_mean_size": 10.9, "mean_absolute_difference_in_changes_between_members_as_percent_of_their_mean_size": 21.0}}}, {"quantity": "the wurtzite phase's thickness coupling kt², in %", "methods_and_checks": ["DFT, for one domain at 0 K, from structures that the learned potential PET-MAD proposed. Each functional has its own relaxations. This quantity wasn't checked against measurements in ZnO."], "members": [{"member": "Be", "r²SCAN+rVV10": 12.7, "r²SCAN": 11.7, "PBEsol": 11.2, "LDA": 12.0, "HSE06": 10.8}, {"member": "Ca", "r²SCAN+rVV10": 17.8, "r²SCAN": 16.3, "PBEsol": 15.7, "LDA": 17.1, "HSE06": 14.9}, {"member": "Sr", "r²SCAN+rVV10": 15.8, "r²SCAN": 14.6, "PBEsol": 14.5, "LDA": 15.4, "HSE06": 13.5}], "agreement": {"margin": 0.15, "all methods": {"on_each_member's_sign": {"agree": 3, "disagree": 0}, "on_each_pair's_order": {"agree": 3, "disagree": 0}}, "r²SCAN against r²SCAN+rVV10": {"on_each_member's_sign": {"agree": 3, "disagree": 0}, "on_each_pair's_order": {"agree": 3, "disagree": 0}, "mean_difference": -1.23, "mean_absolute_difference_as_percent_of_the_mean_size": 8.0, "mean_absolute_difference_in_changes_between_members_as_percent_of_their_mean_size": 9.8}, "PBEsol against r²SCAN+rVV10": {"on_each_member's_sign": {"agree": 3, "disagree": 0}, "on_each_pair's_order": {"agree": 3, "disagree": 0}, "mean_difference": -1.63, "mean_absolute_difference_as_percent_of_the_mean_size": 10.6, "mean_absolute_difference_in_changes_between_members_as_percent_of_their_mean_size": 15.7}, "LDA against r²SCAN+rVV10": {"on_each_member's_sign": {"agree": 3, "disagree": 0}, "on_each_pair's_order": {"agree": 3, "disagree": 0}, "mean_difference": -0.6, "mean_absolute_difference_as_percent_of_the_mean_size": 3.9, "mean_absolute_difference_in_changes_between_members_as_percent_of_their_mean_size": 5.9}, "HSE06 against r²SCAN+rVV10": {"on_each_member's_sign": {"agree": 3, "disagree": 0}, "on_each_pair's_order": {"agree": 3, "disagree": 0}, "mean_difference": -2.37, "mean_absolute_difference_as_percent_of_the_mean_size": 15.3, "mean_absolute_difference_in_changes_between_members_as_percent_of_their_mean_size": 19.6}}}, {"quantity": "the wurtzite phase's C33, in GPa", "methods_and_checks": ["DFT, for one domain at 0 K, from structures that the learned potential PET-MAD proposed. Each functional has its own relaxations. Against measurements, the stiffness of stress-free cells in r²SCAN+rVV10 had errors of −19 to +14% (5 values) in ZnO and its alloys."], "members": [{"member": "Be", "r²SCAN+rVV10": 202.0, "r²SCAN": 202.0, "PBEsol": 195.0, "LDA": 212.0, "HSE06": 203.0}, {"member": "Ca", "r²SCAN+rVV10": 163.0, "r²SCAN": 165.0, "PBEsol": 159.0, "LDA": 170.0, "HSE06": 168.0}, {"member": "Sr", "r²SCAN+rVV10": 166.0, "r²SCAN": 166.0, "PBEsol": 159.0, "LDA": 172.0, "HSE06": 169.0}], "agreement": {"margin": 1.5, "all methods": {"on_each_member's_sign": {"agree": 3, "disagree": 0}, "on_each_pair's_order": {"agree": 2, "disagree": 0, "too_close_to_tell": 1}}, "r²SCAN against r²SCAN+rVV10": {"on_each_member's_sign": {"agree": 3, "disagree": 0}, "on_each_pair's_order": {"agree": 2, "disagree": 0, "too_close_to_tell": 1}, "mean_difference": 0.667, "mean_absolute_difference_as_percent_of_the_mean_size": 0.4, "mean_absolute_difference_in_changes_between_members_as_percent_of_their_mean_size": 5.1}, "PBEsol against r²SCAN+rVV10": {"on_each_member's_sign": {"agree": 3, "disagree": 0}, "on_each_pair's_order": {"agree": 2, "disagree": 0, "too_close_to_tell": 1}, "mean_difference": -6.0, "mean_absolute_difference_as_percent_of_the_mean_size": 3.4, "mean_absolute_difference_in_changes_between_members_as_percent_of_their_mean_size": 7.7}, "LDA against r²SCAN+rVV10": {"on_each_member's_sign": {"agree": 3, "disagree": 0}, "on_each_pair's_order": {"agree": 3, "disagree": 0}, "mean_difference": 7.67, "mean_absolute_difference_as_percent_of_the_mean_size": 4.3, "mean_absolute_difference_in_changes_between_members_as_percent_of_their_mean_size": 10.3}, "HSE06 against r²SCAN+rVV10": {"on_each_member's_sign": {"agree": 3, "disagree": 0}, "on_each_pair's_order": {"agree": 2, "disagree": 0, "too_close_to_tell": 1}, "mean_difference": 3.0, "mean_absolute_difference_as_percent_of_the_mean_size": 1.7, "mean_absolute_difference_in_changes_between_members_as_percent_of_their_mean_size": 10.3}}}]}